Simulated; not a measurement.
{"formula": "PbYb2Se4", "space_group": "Pnma", "property": "relaxed structure and formation energy", "method": {"name": "r²SCAN+rVV10", "program": "our DFT code", "known_error": "On compounds with a large volume per atom in our tests, it missed measured formation enthalpies by 0.06 eV per atom and volumes by 1.7% on average. Its competing phases and elements may have used any of our builds. Put on one zero, their energies agreed within 0.13 meV per atom in nine of ten, but about one magnetic run in fifty ended in another state."}, "notes": ["The values with spin–orbit coupling rest on a further run, with no atom moved and the spins started along c. All the others leave it out. In our tests on six compounds, our DFT code and VASP differed by 0.01 eV per atom on average in the coupling's effect on the formation energy.", "The hull is built from a list of measured and predicted phases of these elements, in the same method. Most of those were relaxed by a learned potential and then loosely by DFT, which in a few left the potential's cell as it was.", "Without spin–orbit coupling, which lowers free atoms of Tl, Pb, Bi and Po, the cohesive energy is too high.", "A label such as Yb1 counts that element's sites, in the structure's order.", "The formation energy is relative to fcc Pb, fcc Yb and trigonal Se.", "r²SCAN binds trivalent Yb too weakly, by about 0.6 eV for each Yb atom beyond its usual error, and divalent YbCl₂ by 0.4, in our tests against measurement. It also puts Yb's filled 4f levels too high, which narrows the gap of a compound of divalent Yb or closes it.", "r²SCAN+rVV10 can give a metal moments that are too large, or that the real one lacks, and can choose the wrong order."], "caution": "Some of these results are doubtful; see the notes after them.", "values": {"formation_energy_eV_per_atom": -1.506, "energy_above_hull_meV_per_atom": 70, "cohesive_energy_eV_per_atom": 4.13, "band_gap_eV": 0.0, "states_at_fermi_level_per_eV_per_atom": null, "unenhanced_sommerfeld_coefficient_mJ_per_K2_per_mol_of_atoms": null, "density_g_per_cm3": 7.71, "volume_Å3_per_atom": 26.76, "magnetic_order": "antiferromagnetic", "net_moment_μB_per_formula_unit": 0.0, "formation_energy_with_spin_orbit_eV_per_atom": -1.494, "band_gap_with_spin_orbit_eV": 0.0, "states_at_fermi_level_with_spin_orbit_per_eV_per_atom": null, "dimensions_of_bonding": 3, "is_polar": false, "nearest_neighbours_Å": {"Yb–Se": 2.79, "Pb–Se": 3.02}, "neighbours": {"Pb": "7 Se (1 at 3.02, 4 at 3.13 and 2 at 3.36 Å) [1 more Se at 3.67 Å]", "Yb1 and Yb2": "6 Se at 2.79 to 2.88 Å [YbSe₆ octahedron, angles 84 to 106°]", "Se1": "3 Yb (1 at 2.80 and 2 at 2.81 Å) and 2 Pb at 3.36 Å", "Se2 and Se3": "3 Yb at 2.81 to 2.88 Å and 2 Pb at 3.13 Å", "Se4": "3 Yb (2 at 2.79 and 1 at 2.82 Å) and 1 Pb at 3.02 Å"}, "shortest_distances_of_other_pairs_Å": {"Pb–Yb": 3.88}, "lowest_mixture_of_other_formulas": [{"formula": "Yb3Se4", "space_group": "C2/m", "share_of_atoms": 0.667, "formation_energy_eV_per_atom": -2.077, "structure_is_by_analogy": true}, {"formula": "PbSe", "space_group": "Fm-3m", "share_of_atoms": 0.286, "formation_energy_eV_per_atom": -0.669, "structure_is_from": "the Materials Project"}, {"formula": "Se", "share_of_atoms": 0.048}], "energy_above_that_mixture_meV_per_atom": 70}, "measured": ["Measured: density 7.776 g/cm³ (orthorhombic, calculated from X-ray cell)."], "structure": {"cell": {"a": 12.278, "b": 4.078, "c": 14.964}, "sites": [["Pb", "4c", 0.2239, 0.25, 0.1663], ["Yb", "4c", 0.0638, 0.25, 0.3902], ["Yb", "4c", 0.0822, 0.25, 0.9014], ["Se", "4c", 0.0878, 0.25, 0.5765], ["Se", "4c", 0.3685, 0.25, 0.5271], ["Se", "4c", 0.2909, 0.25, 0.8249], ["Se", "4c", 0.4847, 0.25, 0.2868]], "relaxed_in": "r²SCAN+rVV10", "before_relaxation": {"source": "a calculated one from the Materials Project", "space_group": "Pnma", "cell": {"a": 12.291, "b": 4.359, "c": 15.652}, "sites": [["Pb", "4c", 0.1854, 0.25, 0.1893], ["Yb", "4c", 0.0084, 0.25, 0.3698], ["Yb", "4c", 0.1409, 0.25, 0.9082], ["Se", "4c", 0.1162, 0.25, 0.5452], ["Se", "4c", 0.3125, 0.25, 0.5409], ["Se", "4c", 0.3424, 0.25, 0.8242], ["Se", "4c", 0.4563, 0.25, 0.3174]]}}, "notes_on_the_results": {"notes": ["DFT reaches this structure both by itself and after a learned potential has taken the relaxation's first steps. No distortion of lower symmetry was looked for, except any that an order of spins or orbitals brings, so the crystal may be unstable against one.", "The crystal's relaxation moved far from the starting structure.", "Through its 7 Se, Pb shares faces with 2 Pb and 1 Yb, edges with 4 Yb, and corners with 10 Yb. Through its 6 Se, Yb1 shares a face with 1 Pb, edges with 1 Pb and 4 Yb, and corners with 6 Pb and 4 Yb (Yb–Se–Yb 115 to 133°). Through its 6 Se, Yb2 shares edges with 3 Pb and 4 Yb, and corners with 4 Pb and 4 Yb (Yb–Se–Yb 115 to 133°).", "Learned potentials relaxed some other structures of this formula and put them higher, and DFT didn't calculate them, so one may still be lower.", "In its magnetic order, a distortion strains the crystal by up to 0.7% and shifts atoms by up to 0.04 Å, which is averaged out in the structure that is given.", "Any gap is under 0.05 eV, as the valence and conduction bands touch or nearly do.", "With an open 4f shell on Yb, the crystal may really have a gap: in our tests r²SCAN left none in NaYbS₂, to which HSE06 gave 2.2 eV.", "No value is given for the states at the Fermi level or the Sommerfeld coefficient, since the states vary too steeply with energy there for an average to describe them."]}, "run_times": {"relaxation_and_ground_state": ["The learned potential PET-MAD, first guess at the structure, which DFT may not use (28 atoms): 17 s on 4 vCPUs (Intel Xeon).", "Our DFT code, r²SCAN+rVV10 single point, 54 runs: from 24 s (28 atoms, 60 k-points, light settings) to 7.8 min (56 atoms, 72 k-points, spin-polarised) on 16 vCPUs (Intel Xeon), summing to 97 min.", "Our DFT code, r²SCAN+rVV10 relaxation, 5 runs (spin-polarised): from 51 s (28 atoms, 24 k-points, 4 steps) to 14 min (56 atoms, 72 k-points, 7 steps) on 16 vCPUs (Intel Xeon), summing to 24 min.", "Our DFT code, r²SCAN+rVV10 single point with band energies (56 atoms, 72 k-points, bands at 76 k-points, spin-polarised): 15 min on 16 vCPUs (Intel Xeon).", "Our DFT code, r²SCAN+rVV10 single point with density of states (56 atoms, 12 k-points, 96-point k-mesh for the density of states, spin-polarised): 7.0 min on 16 vCPUs (Intel Xeon).", "Our DFT code, r²SCAN+rVV10+SOC single point with density of states (56 atoms, 12 k-points, 96-point k-mesh for the density of states): 30 min on 16 vCPUs (Intel Xeon).", "Together these used 46 vCPU-hours."]}}